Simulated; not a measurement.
{"material": "amorphous SiO₂/largely crystalline HfO₂ with an oxide layer of 50% Mg and 50% Tm, at 3.6×10¹⁴ cations/cm²", "family": "thinner and thicker dipole layers between amorphous silica and largely crystalline hafnia", "design": {"dopant": "Mg", "codopant": "Tm", "share": 50, "cations": 4}, "added_cations_1e14_per_cm2": {"Mg": 1.81, "Tm": 1.81}, "method": "Learned potentials made this structure. NEP89 quenched the two films, and PET-MAD relaxed them, and then, with every mass set to 25 u, melted the middle of the stack at 5000 K, held it at 3200 K for 4.5 ps, cooled it to 1400 K in 9 ps and then to 100 K, and relaxed it. r²SCAN in our DFT code at 500 eV (PAW, Γ point, dipole correction) then relaxed it for up to 12 steps, towards 0.12 eV/Å. Atoms tagged 0 stayed where the potentials put them, and those tagged 2 moved as one body. The undoped stacks' and crystalline oxides' values were calculated beforehand in our DFT code, with the same PAW files. A threshold shift is the vacuum step of a blank, which is the same stack with a layer of HfO₂, less this stack's. The learned potential is poor for open 4f shells, so it melted Lu in place of Tm, and only the DFT relaxation tells the two apart. There Tm is trivalent, with its 4f electrons held in the core, so their levels are left out of the gap. The blank's layer has as many cations as this one. What HSE06 adds to the blank is taken from a blank with eight. No cell was tested for whether bonds still join the silica to the hafnia.", "check_against_measurements": "At this dose the method failed its check. With La, Al and Y, mean shifts from the blank were 0.165 V off, where predicting no shift gives 0.166, though the three came out in the measured order. From the stack with no layer, which wasn't the check's zero, they were 0.05 V off. The measured values were interpolated or scaled from other doses, and the other elements and quantities are unchecked at this one. Measured with Mg alone, in other stacks: −0.2 V (Ritzenthaler et al., ICICDT 2015) and −0.5 V (Sato et al., VLSI Symposium 2008), both at unknown doses. No measured shift was compared for Tm.", "limits": "There is no silicon channel, gate metal or fixed charge, and the layer was put at the interface by hand. The potentials have no explicit long-range electrostatics. PET-MAD's energies favour large dipoles more than r²SCAN's do, so it probably exaggerates differences between layers. The slab's free faces can set its gap. The melt's height is fixed by an assumed volume for each oxide, which the added thickness mostly repeats.", "note": "This is one small glass. Its step scatters from glass to glass by 0.6 to 1.2 V, depending on the layer, so only the mean of many is a prediction. A state's shares are as our DFT code divides it among the atoms, and another division would give other shares.", "caution": "Some of these results are doubtful; see the notes after them.", "zero_of_the_shifts": "The blank only adds HfO₂ to HfO₂, which should shift nothing, yet its vacuum step lies 0.21 ± 0.05 V from that of the stack with no layer, for an unknown cause. So the zero of these shifts is unsure by about that much, and those from the blank were mostly more negative than the measured ones.", "threshold_shift_of_all_cells_V": {"mean": -0.26, "standard_error": 0.084, "cells": 127, "mean_from_the_stack_with_no_layer": -0.047}, "r2SCAN": {"vacuum_step_hafnia_less_silica_eV": -1.758, "slab_gap_eV": 4.293, "highest_filled_state_shares": {"O": 0.95, "Si": 0.03, "Hf": 0.01, "Tm": 0.01, "Mg": 0.01}, "lowest_empty_state_shares": {"O": 0.39, "Si": 0.0, "Hf": 0.61, "Tm": 0.0, "Mg": 0.0}, "threshold_shift_V": 0.585, "largest_force_left_eV_per_angstrom": 0.07, "dopants": {"Mg": {"effective_coordination_number": 4.06, "oxygen_bond_angstrom": 1.969, "share_of_its_oxygens_on_Si": 0.44, "share_of_its_oxygens_on_Hf": 0.78}, "Tm": {"effective_coordination_number": 5.08, "oxygen_bond_angstrom": 2.184, "share_of_its_oxygens_on_Si": 0.36, "share_of_its_oxygens_on_Hf": 0.73}}, "Si_O_Si_bridges": 43, "oxygens_on_one_Si": 10, "O_O_bonds": 0}, "structure_from_the_learned_potentials": {"cell_angstrom": [10.5, 10.5, 28.0], "elements": "O Si O Si O O O Si O O Si Si O O Si Si O Si O Si O O O O O O Si O O Si Si O Si O O O O O O O O O Si O Si Si Si Si O O O O O O O O Si Si O O O O Si Si O O Si O O O O Si O O Hf O Hf O O O O O O O Hf Hf O Hf O O O O O O O O O O O Hf O Hf O O O Hf Hf O Hf O Hf O O O O Hf O O O O O Hf Hf Hf O Hf O Hf O O O O O Hf Hf O Hf Hf Hf O Hf O Hf O O Tm Mg O O O Tm O Mg", "tags": "100110101110011100010110001110011100100000011001011110001000101100111110121121111111111222122111222222212111222122212121222111112221211222211122111111111", "positions_angstrom": [[6.418, 1.412, 13.135], [8.084, 5.656, 6.783], [2.458, 1.23, 7.98], [10.463, 2.95, 14.248], [4.014, 6.106, 10.141], [4.621, 7.228, 5.688], [2.877, 2.84, 10.01], [8.967, 0.831, 7.368], [3.928, 7.631, 12.234], [6.025, 8.265, 10.681], [1.193, 0.041, 14.05], [7.81, 8.662, 6.985], [7.625, 8.585, 8.618], [8.257, 6.638, 10.727], [3.137, 6.419, 11.509], [6.723, 9.363, 9.764], [8.011, 5.58, 8.412], [2.859, 3.557, 5.95], [8.404, 7.239, 6.456], [7.919, 6.534, 12.291], [5.014, 1.647, 7.426], [8.878, 7.654, 12.976], [8.241, 2.377, 11.812], [6.356, 9.006, 6.353], [0.539, 3.223, 8.148], [4.599, 8.04, 8.152], [4.506, 2.643, 10.692], [9.392, 4.359, 10.375], [6.645, 2.419, 16.809], [5.016, 5.669, 6.102], [3.93, 6.607, 8.578], [7.326, 0.09, 10.722], [1.238, 7.384, 9.415], [2.925, 5.322, 12.695], [9.648, 1.973, 6.419], [4.716, 5.544, 7.68], [0.737, 0.77, 10.73], [10.43, 6.488, 9.136], [6.643, 5.344, 6.018], [5.637, 10.237, 8.942], [2.336, 6.854, 8.336], [2.965, 3.714, 7.562], [6.07, 1.26, 8.573], [5.023, 3.816, 11.65], [5.468, 8.081, 12.197], [10.417, 3.417, 6.629], [4.815, 8.59, 6.622], [9.495, 9.119, 12.538], [9.85, 0.458, 8.662], [8.524, 10.353, 12.983], [4.794, 0.094, 18.399], [1.261, 3.683, 14.972], [1.724, 6.995, 10.93], [3.967, 4.629, 5.355], [7.546, 1.38, 7.926], [0.984, 8.976, 9.227], [7.599, 0.866, 12.139], [3.644, 0.997, 6.837], [3.87, 9.921, 6.407], [9.304, 4.615, 6.398], [4.238, 1.26, 11.488], [1.226, 3.705, 5.647], [9.057, 5.781, 9.622], [9.082, 3.766, 11.835], [8.76, 9.914, 6.58], [3.258, 1.998, 5.591], [0.045, 10.142, 9.885], [6.393, 6.822, 12.743], [5.757, 2.391, 9.68], [10.398, 3.629, 12.742], [9.013, 3.257, 14.946], [2.073, 2.758, 8.514], [1.703, 5.346, 18.503], [3.287, 9.134, 20.823], [4.535, 0.529, 13.671], [8.5, 7.408, 18.942], [1.534, 8.019, 21.108], [1.505, 7.78, 19.001], [4.048, 2.552, 13.962], [3.347, 2.677, 16.988], [1.782, 0.142, 18.439], [7.192, 4.813, 17.45], [5.08, 2.622, 18.965], [7.085, 10.083, 17.519], [1.503, 3.833, 17.18], [3.28, 6.671, 18.422], [6.66, 7.665, 16.855], [10.285, 0.106, 22.211], [8.534, 4.204, 22.637], [5.032, 4.203, 22.645], [5.581, 9.437, 12.988], [8.536, 1.398, 22.586], [1.537, 9.458, 22.635], [5.064, 7.81, 18.997], [3.028, 5.06, 16.29], [4.854, 5.356, 18.331], [10.284, 9.134, 20.822], [8.533, 9.456, 22.637], [5.034, 6.646, 22.587], [3.286, 5.354, 22.213], [10.282, 1.356, 20.626], [3.287, 0.103, 22.214], [1.532, 6.648, 22.58], [0.292, 1.402, 13.971], [1.53, 1.399, 22.584], [10.471, 1.135, 18.514], [10.393, 6.465, 18.478], [8.516, 2.234, 18.79], [6.785, 0.104, 22.213], [3.287, 3.884, 20.822], [8.533, 2.768, 21.111], [2.542, 0.244, 13.157], [6.781, 3.885, 20.824], [3.286, 1.357, 20.631], [5.035, 9.455, 22.64], [8.591, 3.384, 16.929], [6.779, 6.608, 20.631], [9.641, 9.204, 10.921], [6.782, 9.135, 20.821], [1.568, 2.66, 18.98], [10.284, 6.606, 20.627], [8.533, 8.019, 21.111], [6.783, 5.353, 22.215], [3.298, 1.401, 18.544], [5.262, 4.482, 15.043], [6.627, 1.224, 18.456], [9.995, 4.743, 17.48], [5.217, 9.137, 17.023], [1.537, 4.206, 22.637], [3.286, 6.607, 20.63], [5.038, 1.398, 22.589], [4.775, 10.289, 15.491], [8.536, 6.645, 22.581], [3.219, 4.304, 14.392], [6.653, 6.5, 18.451], [10.286, 3.882, 20.822], [5.034, 8.017, 21.112], [1.536, 2.768, 21.11], [10.286, 5.354, 22.21], [10.221, 7.552, 16.888], [5.122, 3.887, 17.001], [0.359, 9.316, 13.361], [5.034, 2.767, 21.114], [6.783, 1.359, 20.629], [9.83, 10.021, 17.746], [6.171, 3.541, 13.323], [2.353, 1.16, 11.431], [3.373, 8.089, 17.025], [8.067, 4.886, 12.625], [1.611, 10.238, 15.526], [1.274, 9.024, 17.109], [10.474, 2.326, 16.93], [8.498, 8.683, 17.282]]}, "structure_after_r2SCAN": {"cell_angstrom": [10.5, 10.5, 28.0], "elements": "O Si O Si O O O Si O O Si Si O O Si Si O Si O Si O O O O O O Si O O Si Si O Si O O O O O O O O O Si O Si Si Si Si O O O O O O O O Si Si O O O O Si Si O O Si O O O O Si O O Hf O Hf O O O O O O O Hf Hf O Hf O O O O O O O O O O O Hf O Hf O O O Hf Hf O Hf O Hf O O O O Hf O O O O O Hf Hf Hf O Hf O Hf O O O O O Hf Hf O Hf Hf Hf O Hf O Hf O O Tm Mg O O O Tm O Mg", "tags": "100110101110011100010110001110011100100000011001011110001000101100111110121121111111111222122111222222212111222122212121222111112221211222211122111111111", "positions_angstrom": [[6.445, 1.454, 13.096], [8.084, 5.656, 6.783], [2.458, 1.23, 7.98], [10.547, 3.024, 14.108], [4.027, 6.12, 10.137], [4.621, 7.228, 5.688], [2.904, 2.851, 9.991], [8.967, 0.831, 7.368], [3.95, 7.659, 12.22], [6.045, 8.287, 10.682], [1.259, 0.142, 13.934], [7.81, 8.662, 6.985], [7.625, 8.585, 8.618], [8.277, 6.684, 10.72], [3.154, 6.45, 11.497], [6.739, 9.38, 9.761], [8.011, 5.58, 8.412], [2.859, 3.557, 5.95], [8.404, 7.239, 6.456], [7.953, 6.58, 12.285], [5.014, 1.647, 7.426], [8.924, 7.688, 12.976], [8.284, 2.409, 11.814], [6.356, 9.006, 6.353], [0.539, 3.223, 8.148], [4.599, 8.04, 8.152], [4.554, 2.701, 10.649], [9.362, 4.369, 10.319], [6.795, 2.411, 16.597], [5.016, 5.669, 6.102], [3.93, 6.607, 8.578], [7.351, 0.12, 10.707], [1.239, 7.386, 9.412], [2.961, 5.346, 12.675], [9.648, 1.973, 6.419], [4.716, 5.544, 7.68], [0.774, 0.801, 10.685], [10.43, 6.488, 9.136], [6.643, 5.344, 6.018], [5.637, 10.237, 8.942], [2.336, 6.854, 8.336], [2.965, 3.714, 7.562], [6.07, 1.26, 8.573], [5.08, 3.885, 11.584], [5.488, 8.113, 12.195], [10.417, 3.417, 6.629], [4.815, 8.59, 6.622], [9.526, 9.16, 12.548], [9.85, 0.458, 8.662], [8.533, 10.379, 12.989], [4.91, 0.112, 18.219], [1.33, 3.739, 14.858], [1.734, 7.019, 10.93], [3.967, 4.629, 5.355], [7.546, 1.38, 7.926], [0.984, 8.976, 9.227], [7.63, 0.897, 12.121], [3.644, 0.997, 6.837], [3.87, 9.921, 6.407], [9.304, 4.615, 6.398], [4.322, 1.309, 11.432], [1.226, 3.705, 5.647], [9.049, 5.807, 9.612], [9.104, 3.81, 11.791], [8.76, 9.914, 6.58], [3.258, 1.998, 5.591], [0.066, 10.159, 9.875], [6.433, 6.873, 12.751], [5.796, 2.434, 9.639], [10.466, 3.731, 12.627], [9.088, 3.304, 14.792], [2.073, 2.758, 8.514], [1.743, 5.35, 18.441], [3.395, 9.139, 20.574], [4.555, 0.604, 13.598], [8.6, 7.454, 18.696], [1.643, 8.025, 20.86], [1.607, 7.813, 18.728], [4.123, 2.637, 13.885], [3.455, 2.815, 16.781], [1.906, 0.148, 18.207], [7.303, 4.811, 17.311], [5.203, 2.621, 18.727], [7.194, 10.065, 17.316], [1.555, 3.904, 17.059], [3.343, 6.618, 18.105], [6.75, 7.66, 16.596], [10.394, 0.112, 21.963], [8.642, 4.21, 22.389], [5.141, 4.209, 22.396], [5.586, 9.478, 12.974], [8.645, 1.404, 22.338], [1.645, 9.464, 22.387], [5.156, 7.835, 18.733], [2.963, 5.288, 16.225], [4.971, 5.376, 18.15], [10.393, 9.14, 20.574], [8.642, 9.462, 22.389], [5.143, 6.652, 22.339], [3.395, 5.359, 21.965], [10.39, 1.362, 20.378], [3.395, 0.109, 21.966], [1.64, 6.653, 22.332], [0.349, 1.483, 13.786], [1.639, 1.405, 22.335], [10.591, 1.114, 18.282], [10.481, 6.527, 18.247], [8.628, 2.224, 18.583], [6.893, 0.11, 21.965], [3.396, 3.89, 20.574], [8.642, 2.774, 20.863], [2.594, 0.258, 13.01], [6.889, 3.89, 20.575], [3.395, 1.363, 20.383], [5.144, 9.46, 22.392], [8.714, 3.396, 16.769], [6.888, 6.613, 20.383], [9.671, 9.246, 10.936], [6.891, 9.141, 20.573], [1.688, 2.654, 18.756], [10.393, 6.612, 20.379], [8.642, 8.025, 20.863], [6.892, 5.358, 21.967], [3.405, 1.424, 18.274], [5.297, 4.568, 14.996], [6.749, 1.194, 18.241], [10.081, 4.795, 17.28], [5.302, 9.136, 16.843], [1.646, 4.211, 22.389], [3.394, 6.613, 20.381], [5.147, 1.403, 22.341], [4.809, 10.409, 15.426], [8.644, 6.651, 22.333], [3.277, 4.377, 14.377], [6.747, 6.545, 18.218], [10.394, 3.888, 20.574], [5.143, 8.023, 20.864], [1.645, 2.774, 20.861], [10.394, 5.359, 21.962], [10.335, 7.566, 16.618], [5.328, 3.869, 16.901], [0.382, 9.371, 13.391], [5.142, 2.772, 20.866], [6.892, 1.364, 20.381], [9.939, 10.033, 17.48], [6.21, 3.589, 13.268], [2.446, 1.136, 11.273], [3.473, 8.108, 16.766], [8.105, 4.931, 12.597], [1.745, 10.477, 15.415], [1.404, 9.036, 16.833], [10.569, 2.366, 16.752], [8.606, 8.696, 16.995]]}, "notes_on_the_results": {"known_limit": "Where our DFT code holds a lanthanide's 4f shell in the core, it uses pslibrary's PAW files with an added f projector. That projector was set by agreement with VASP, so a repeat in VASP isn't wholly independent. "}, "run_times": ["melt and quench of 2 cells with the learned potential PET-MAD, 64 runs (153 atoms): 1,889 to 3,567 s each on 4 vCPUs (AMD EPYC, Intel Xeon).", "r²SCAN relaxation in our DFT code, 128 runs (153 atoms): 100 to 646 s each on 16 vCPUs (AMD EPYC, Intel Xeon).", "HSE06 single point in our DFT code, 4 runs (153 atoms): 414 to 759 s each on 16 vCPUs (AMD EPYC)."]}